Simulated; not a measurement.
{"formula": "Mg3ZnS4", "space_group": "P-43m", "property": "Pockels effect", "method": {"name": "r²SCAN perturbation theory for χ⁽²⁾, the Raman tensors, the Born charges and the vibrations at Γ, in a clamped cell at 0 K and at low optical frequency", "program": "The DFT code, with our own scripts for combining those by Veithen, Gonze and Ghosez's formula", "known_error": "In our tests on ten bulk crystals with gaps over 1.5 eV in r²SCAN, a main entry was typically 16% from the measured one and 0.6 to 1.3 times it, but three or four times off against films of AlN and GaN, and other entries were rougher."}, "notes": ["r is in Voigt's notation, with x, y and z along a, b and c. Symmetry gives the entries that aren't listed, and all change sign in the inverted crystal.", "Each largest value is over all polarisations of the light and directions of the field. The field's sense, which isn't given, is the one that makes r positive, and its parts' signs follow that.", "A field E changes the refractive index n by −n³rE/2.", "A direction in square brackets is a lattice vector's.", "The remaining notes are on the crystal's structure and ground state.", "The gap in r²SCAN is typically 20 to 30% too narrow, by our tests."], "structure": {"cell": {"a": 5.594}, "sites": [["Mg", "3c", 0, 0.5, 0.5], ["Zn", "1a", 0, 0, 0], ["S", "4e", 0.2437, 0.2437, 0.2437]], "relaxed_in": "r²SCAN", "starting_structure": "a calculated one from the Alexandria database"}, "values": {"largest_r_pm_per_V": 0.24, "largest_n3r_pm_per_V": 2.04, "largest_n3r_over_the_permittivity_along_the_field_pm_per_V": 0.3, "of_the_largest_r": {"light_polarised": "along [111]", "field": "along [111]", "electrons_part_pm_per_V": 0.63, "ions_part_pm_per_V": -0.39, "clamped_permittivity_along_the_field": 6.84, "vibrations_that_give_most": [{"frequency_cm-1": 341, "part_pm_per_V": -0.2, "kinetic_energy": "55% on Mg and 45% on S"}, {"frequency_cm-1": 257, "part_pm_per_V": -0.15, "kinetic_energy": "62% on S and 29% on Zn"}, {"frequency_cm-1": 345, "part_pm_per_V": -0.14, "kinetic_energy": "84% on Mg and 16% on S"}]}, "r_pm_per_V": {"r41": -0.21}, "electrons_parts_pm_per_V": {"r41": -0.55}, "ions_parts_pm_per_V": {"r41": 0.34}, "refractive_index": 2.032}, "ground_state": {"method": "r²SCAN", "program": "dft", "energy_above_hull_meV_per_atom": 35, "magnetic_order": "none"}, "notes_on_the_results": {"notes": ["The electrons' response keeps r²SCAN's own gap, which is about 3.6 eV on its k-mesh, though a mesh can miss the band edges. The cell is clamped, as above its acoustic resonances, so the part that a piezoelectric strain adds is left out.", "The product n³r is largest for about the same light and field as r.", "The ratio of n³r to the clamped permittivity along the field is largest for about the same light and field as r."]}, "run_times": {"this_property": ["r²SCAN DFPT Raman tensors and χ⁽²⁾ with their ground state (8 atoms, 3×3×3 k-mesh, 5×5×5 k-mesh for the density and further k-points of its own for the field's response): 24 s on 16 vCPUs (AMD EPYC).", "r²SCAN DFPT Γ-point phonons, permittivity and Born charges with their ground state (8 atoms, 54 k-points, further k-points of its own for the field's response): 38 s on 4 vCPUs (AMD EPYC).", "Together these used 8.9 vCPU-minutes."]}}